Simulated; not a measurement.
{"formula": "Cs3AsBr6", "space_group": "P2_1/c", "property": "relaxed structure and formation energy", "method": {"name": "r²SCAN+rVV10", "program": "dft"}, "notes": ["A learned potential took the relaxation's first steps, and DFT finished it. No distortion of lower symmetry was looked for, except any that an order of spins or orbitals brings, so the crystal may be unstable against one.", "The hull is built from a list of measured and predicted phases of these elements, in the same method. Most of those were relaxed by a learned potential and then loosely by DFT, which in a few left the potential's cell as it was.", "A label such as Cs1 counts that element's sites, in the structure's order.", "The formation energy is relative to bcc Cs, grey As and solid Br₂.", "The gap of a halide in r²SCAN+rVV10 is typically 25 to 35% too narrow, by our tests."], "caution": "Some of these results are doubtful; see the notes after them.", "structure": {"cell": {"a": 7.767, "b": 8.753, "c": 14.169, "beta": 123.67}, "sites": [["Cs", "2a", 0, 0, 0], ["Cs", "4e", 0.2928, 0.0837, 0.7556], ["As", "2d", 0.5, 0, 0.5], ["Br", "4e", 0.1952, 0.0246, 0.2832], ["Br", "4e", 0.2466, 0.6508, 0.038], ["Br", "4e", 0.3993, 0.2325, 0.0471]], "relaxed_in": "r²SCAN+rVV10", "before_relaxation": {"source": "a calculated one from the Alexandria database", "space_group": "P2_1/c", "cell": {"a": 8.34, "b": 8.714, "c": 14.496, "beta": 124.21}, "sites": [["Cs", "2a", 0, 0, 0], ["Cs", "4e", 0.2757, 0.0692, 0.7535], ["As", "2d", 0.5, 0, 0.5], ["Br", "4e", 0.1933, 0.0261, 0.2881], ["Br", "4e", 0.2851, 0.6674, 0.0477], ["Br", "4e", 0.393, 0.24, 0.0526]]}}, "values": {"formation_energy_eV_per_atom": -1.417, "energy_above_hull_meV_per_atom": 70, "cohesive_energy_eV_per_atom": 2.85, "band_gap_eV": 3.3, "gap_is_direct": false, "least_direct_gap_eV": 3.33, "density_g_per_cm3": 3.95, "volume_Å3_per_atom": 40.08, "magnetic_order": "none", "dimensions_of_bonding": 3, "is_polar": false, "nearest_neighbours_Å": {"As–Br": 2.65, "Cs–Br": 3.42}, "neighbours": {"Cs1": "6 Br (2 at 3.42, 2 at 3.45 and 2 at 3.49 Å) [CsBr₆ octahedron, angles 83 to 97°]", "Cs2": "9 Br at 3.55 to 4.41 Å", "As": "6 Br (2 at 2.65, 2 at 2.66 and 2 at 2.67 Å) [AsBr₆ octahedron]", "Br1": "1 As at 2.65 Å and 4 Cs (3 at 3.42 to 3.64 and 1 at 4.41 Å)", "Br2": "1 As at 2.66 Å and 4 Cs at 3.49 to 3.98 Å", "Br3": "1 As at 2.67 Å and 4 Cs at 3.45 to 3.96 Å"}, "shortest_distances_of_other_pairs_Å": {"Cs–As": 4.66}, "lowest_mixture_of_other_formulas": [{"formula": "Cs3As2Br9", "space_group": "P-3m1", "share_of_atoms": 0.7, "formation_energy_eV_per_atom": -1.241, "structure_is_by_analogy": true}, {"formula": "CsBr", "space_group": "Pm-3m", "share_of_atoms": 0.3, "formation_energy_eV_per_atom": -2.06, "structure_is_from": "the Materials Project"}], "energy_above_that_mixture_meV_per_atom": 70}, "notes_on_the_results": {"notes": ["Learned potentials relaxed some other structures of this formula and put them higher, and DFT didn't calculate them, so one may still be lower.", "No moments survive from a start with parallel spins.", "The band gap is indirect, from the zone-boundary point k = (0, 0.5, 0.5) to the zone-boundary point k = (0.5, 0, −1). The least direct gap lies at the zone-boundary point k = (0, 0.5, 0.5). Here k is in the reciprocal axes of the conventional cell."], "on_the_method": {"known_error": "On compounds with a large volume per atom in our tests, it missed measured formation enthalpies by 0.06 eV per atom and volumes by 1.7% on average. Its competing phases and elements may have used any of our builds. Put on one zero, their energies agreed within 0.13 meV per atom in nine of ten, but about one magnetic run in fifty ended in another state."}}, "run_times": {"relaxation_and_ground_state": ["The learned potential PET-MAD, first guess at the structure, which DFT may not use (20 atoms): 11 s on 4 vCPUs (AMD EPYC).", "r²SCAN+rVV10 single point (20 atoms, 12 k-points, spin-polarised): 10 s on 16 vCPUs (Intel Xeon).", "r²SCAN+rVV10 relaxation, 3 runs (20 atoms): from 12 s (12 k-points, 2 steps) to 23 s (12 k-points, 7 steps) on 16 vCPUs (Intel Xeon), summing to 53 s.", "r²SCAN+rVV10 single point with band energies, 2 runs (20 atoms, 12 k-points): 23 s (bands at 32 k-points) and 27 s (bands at 57 k-points) on 16 vCPUs (Intel Xeon).", "Together these used 31 vCPU-minutes."]}}